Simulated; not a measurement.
{"material": "amorphous Sc₀.₆Ti₀.₄O₁.₇ on monolayer MoS₂", "family": "amorphous insulators on monolayer channels", "design": {"channel": "MoS2", "host": "Sc", "guest": "Ti", "share": 0.4, "nitrogen": 0}, "what": "one periodic stack of amorphous Sc₀.₆Ti₀.₄O₁.₇ and monolayer MoS₂, with two interfaces", "formula": "Mo12Sc26Ti17H8O77S24", "method": "A stack is periodic, with one perfect trigonal prismatic sheet of 12 formula units between the two faces of a film of the insulator. The film was melted and quenched alone by the learned potential PET-MAD, with every mass set to 25 u, and four hydrogens on each face, which extra anions balance (two H₂O in an oxide). Restraints kept it within 21 Å, the anions apart, and each hydrogen on an anion near its face. That potential, with D3's dispersion, laid the sheet on the film and set the stack's height. Then r²SCAN+rVV10 relaxed its atoms for up to about eight steps at Γ, and r²SCAN at one other k-point lined up the sheet and the film's middle by the potentials at their atoms. The insulator's edges are medians over 6 cells of the glass alone, which PET-MAD quenched and r²SCAN relaxed. They are from PBE0 with 1/ε∞ of exact exchange, in one snapshot of PET-MAD's zero-point and 300 K vibrations. The sheet is cut from the 2H crystal, as r²SCAN+rVV10 relaxes that. Its edges are the free sheet's in HSE06, each moved as spin–orbit coupling moves r²SCAN's. The code is our DFT code, but for the crystal, the spin–orbit shifts and the glass's ε∞, which are VASP's.", "check_against_measurements": {"summary": "This method failed its check, against 20 barriers for holes by photoemission on MoS₂ and WS₂ of one or more layers. A change of insulator was 1.31 eV off (root mean square), where 0.5 was allowed and predicting no change gives 1.28. The values were 1.0 eV off, and the worst, one each of TiO₂ and ZnO, 2.5 eV. Three changes of channel on silica were 0.95 eV off, against 0.57. Six conduction edges by internal photoemission were from 0.4 eV too low to 1.4 eV too high. These figures are from before hydrogen was tethered to the anions in the melt. The channel's gap, which the barrier for electrons subtracts, is unchecked, as are the density, the permittivity and the bonds.", "properties": {}}, "caveats": ["The barriers rest on the dipoles of the film's faces, which the potential and the assumed amount of hydrogen set, and the standard errors leave that out. The potential feels no long-range field, and nothing keeps a film unpolarised. So a stack's barriers are for the film's middle, between faces whose own can differ by 2 eV. An insulator that is grown on a sheet may meet it quite differently, and its screening of the sheet's gap isn't included.", "A stack has a gap if r²SCAN gives it over 0.3 eV at its one k-point. The others are averaged in, and the mean is unsound if they are the majority.", "By our own rule, a cell is partly crystallised if its cations' strongest Bragg peak is over half a perfect crystal's. Glassy ones have 0.15 to 0.4 of it, and some lie between.", "The hybrid's gaps of these glasses can miss those of real films by about 2 eV either way. Silica's is 9.9 eV against a measured 8.9 (Afanas'ev and Stesmans, 2000).", "The quick quench leaves defects in some films, such as molecules of water, or silicon with under four anions."], "this_stack": {"electron_barrier_ev": 1.519, "hole_barrier_ev": 1.624, "r2scan_gap_at_one_k_point_ev": 2.034}, "mean_of_all_stacks": {"electron_barrier_ev": 1.557, "hole_barrier_ev": 1.588, "percent_with_a_gap": 100.0}, "partly_crystallised": false, "strongest_bragg_peak_of_the_cations": 0.427, "closest_pair_across_without_hydrogen": {"atoms": "S–O", "angstrom": 2.68}, "hydrogens_on_no_anion": 0, "oxygens_with_two_or_more_hydrogens": 0, "quench_ps": 14.4, "structure_from_learned_potential": {"lattice_angstrom": [[11.0, 0.0, 0.0], [-5.5, 9.526, 0.0], [0.0, 0.0, 22.152]], "sites_fractional": [["Mo", 0.1633, 0.6601, 0.0515], ["S", 0.8286, 0.3253, 0.9826], ["S", 0.8316, 0.3277, 0.1228], ["Mo", 0.3299, 0.9929, 0.0531], ["S", 0.9953, 0.659, 0.981], ["S", 0.9953, 0.6615, 0.1202], ["Mo", 0.1623, 0.1605, 0.0522], ["S", 0.8275, 0.8259, 0.9819], ["S", 0.8286, 0.8277, 0.1201], ["Mo", 0.3284, 0.4933, 0.0528], ["S", 0.9968, 0.1618, 0.9814], ["S", 0.995, 0.1596, 0.1222], ["Mo", 0.4964, 0.8267, 0.0518], ["S", 0.1628, 0.4926, 0.982], ["S", 0.1622, 0.4942, 0.1226], ["Mo", 0.4958, 0.3267, 0.0546], ["S", 0.1656, 0.9954, 0.9816], ["S", 0.1618, 0.9932, 0.1218], ["Mo", 0.6601, 0.6577, 0.0518], ["S", 0.3308, 0.3272, 0.9831], ["S", 0.3271, 0.3269, 0.1235], ["Mo", 0.8289, 0.9953, 0.0511], ["S", 0.4936, 0.6589, 0.9825], ["S", 0.4959, 0.6605, 0.1224], ["Mo", 0.6628, 0.1596, 0.0537], ["S", 0.3303, 0.8278, 0.9816], ["S", 0.331, 0.826, 0.1218], ["Mo", 0.8288, 0.4925, 0.0523], ["S", 0.4961, 0.1612, 0.9852], ["S", 0.4954, 0.1591, 0.1245], ["Mo", 0.997, 0.8275, 0.0506], ["S", 0.6607, 0.4896, 0.9831], ["S", 0.6643, 0.4954, 0.1236], ["Mo", 0.9967, 0.3269, 0.0523], ["S", 0.6616, 0.9945, 0.9816], ["S", 0.6632, 0.992, 0.1227], ["O", 0.0221, 0.3258, 0.2881], ["Sc", 0.1092, 0.9774, 0.7764], ["O", 0.3722, 0.018, 0.6], ["O", 0.674, 0.4022, 0.4472], ["O", 0.8612, 0.9452, 0.3458], ["O", 0.302, 0.146, 0.7875], ["O", 0.9565, 0.0028, 0.7277], ["O", 0.774, 0.1622, 0.7832], ["O", 0.9672, 0.8366, 0.2364], ["O", 0.0889, 0.275, 0.8071], ["Sc", 0.2953, 0.8535, 0.3016], ["Ti", 0.5041, 0.3306, 0.4985], ["Sc", 0.8134, 0.8003, 0.8569], ["O", 0.6826, 0.0302, 0.4333], ["Sc", 0.5737, 0.9185, 0.7543], ["O", 0.0055, 0.4312, 0.55], ["O", 0.4816, 0.1441, 0.4957], ["O", 0.1609, 0.7605, 0.2336], ["O", 0.9761, 0.143, 0.5713], ["Sc", 0.0235, 0.0369, 0.6393], ["O", 0.5676, 0.1634, 0.3639], ["O", 0.2165, 0.5082, 0.6571], ["O", 0.1849, 0.9961, 0.6813], ["Ti", 0.6714, 0.401, 0.6541], ["Ti", 0.9211, 0.6886, 0.6257], ["O", 0.9377, 0.5277, 0.2497], ["O", 0.8251, 0.4181, 0.3546], ["Ti", 0.5976, 0.1515, 0.5579], ["Sc", 0.972, 0.1661, 0.3564], ["O", 0.7278, 0.8815, 0.8001], ["Sc", 0.171, 0.1883, 0.5089], ["O", 0.6792, 0.2235, 0.6338], ["O", 0.7067, 0.0171, 0.6754], ["Ti", 0.7266, 0.7038, 0.497], ["O", 0.57, 0.5781, 0.3795], ["Ti", 0.9736, 0.7001, 0.2798], ["O", 0.4774, 0.2641, 0.6755], ["O", 0.6382, 0.6145, 0.8644], ["O", 0.2431, 0.6693, 0.3411], ["O", 0.8906, 0.7456, 0.7879], ["O", 0.8406, 0.6605, 0.5385], ["O", 0.9639, 0.2812, 0.6851], ["Sc", 0.643, 0.8609, 0.6101], ["O", 0.9587, 0.279, 0.4316], ["Ti", 0.3147, 0.291, 0.3615], ["O", 0.0007, 0.0716, 0.4525], ["O", 0.5753, 0.7859, 0.3256], ["Ti", 0.5, 0.895, 0.4679], ["O", 0.8623, 0.8297, 0.6361], ["Ti", 0.5101, 0.1656, 0.2893], ["O", 0.3605, 0.7893, 0.7124], ["O", 0.8202, 0.7605, 0.4247], ["Sc", 0.3974, 0.3457, 0.7423], ["O", 0.7855, 0.6452, 0.3097], ["O", 0.8339, 0.4658, 0.8413], ["O", 0.7616, 0.2417, 0.5108], ["O", 0.0801, 0.5524, 0.7786], ["Sc", 0.1303, 0.4226, 0.7405], ["Sc", 0.3936, 0.5765, 0.5197], ["O", 0.1473, 0.9001, 0.4586], ["O", 0.5908, 0.7611, 0.6983], ["O", 0.9916, 0.993, 0.8486], ["Sc", 0.2664, 0.7323, 0.7926], ["O", 0.552, 0.5363, 0.5079], ["O", 0.3391, 0.5029, 0.7571], ["Sc", 0.781, 0.7861, 0.722], ["Sc", 0.0868, 0.3474, 0.6061], ["O", 0.4455, 0.8811, 0.8262], ["Ti", 0.7187, 0.7518, 0.3491], ["O", 0.4787, 0.4864, 0.666], ["Sc", 0.0208, 0.9297, 0.3989], ["O", 0.0859, 0.7949, 0.3474], ["Ti", 0.3186, 0.1625, 0.629], ["O", 0.2564, 0.5821, 0.4507], ["O", 0.6025, 0.9842, 0.549], ["O", 0.1131, 0.778, 0.5848], ["O", 0.5188, 0.7418, 0.4603], ["O", 0.5728, 0.4075, 0.7905], ["O", 0.0385, 0.7136, 0.6917], ["O", 0.5265, 0.0905, 0.7491], ["O", 0.0061, 0.5586, 0.4558], ["O", 0.8605, 0.5007, 0.6156], ["Sc", 0.7444, 0.251, 0.4159], ["O", 0.2033, 0.3857, 0.5251], ["Sc", 0.1824, 0.7287, 0.4222], ["O", 0.3645, 0.2722, 0.5585], ["Sc", 0.8397, 0.468, 0.5249], ["Sc", 0.6709, 0.2842, 0.8081], ["Ti", 0.4024, 0.0408, 0.8098], ["O", 0.3224, 0.8286, 0.5034], ["O", 0.1501, 0.0354, 0.5656], ["O", 0.7649, 0.3716, 0.7237], ["Sc", 0.9066, 0.0819, 0.7985], ["O", 0.7615, 0.5915, 0.6876], ["Sc", 0.2405, 0.8512, 0.6632], ["O", 0.2784, 0.4265, 0.3506], ["Sc", 0.3945, 0.6335, 0.3741], ["Sc", 0.614, 0.9843, 0.3416], ["O", 0.4706, 0.318, 0.3168], ["Ti", 0.0781, 0.4413, 0.4751], ["Sc", 0.8378, 0.077, 0.5002], ["O", 0.3029, 0.0455, 0.2816], ["O", 0.3433, 0.2794, 0.4433], ["O", 0.458, 0.6896, 0.5943], ["O", 0.7952, 0.1665, 0.3297], ["Ti", 0.8543, 0.3537, 0.2852], ["Ti", 0.7773, 0.2007, 0.6986], ["O", 0.2083, 0.8726, 0.8006], ["O", 0.5195, 0.1602, 0.8634], ["O", 0.1464, 0.1297, 0.3476], ["Sc", 0.9063, 0.5776, 0.7571], ["O", 0.4945, 0.9872, 0.273], ["O", 0.7538, 0.8651, 0.5326], ["O", 0.203, 0.2331, 0.6575], ["Ti", 0.2273, 0.9193, 0.5344], ["O", 0.419, 0.8851, 0.3935], ["O", 0.6763, 0.2818, 0.2509], ["O", 0.6288, 0.3625, 0.5658], ["Sc", 0.6567, 0.4595, 0.3594], ["Ti", 0.4128, 0.5971, 0.6778], ["H", 0.0475, 0.8945, 0.2113], ["H", 0.1461, 0.6702, 0.221], ["H", 0.1162, 0.4057, 0.2873], ["H", 0.2331, 0.0703, 0.2937], ["H", 0.1528, 0.2815, 0.8382], ["H", 0.5979, 0.4847, 0.8211], ["H", 0.5512, 0.5943, 0.883], ["H", 0.9117, 0.4688, 0.8625]]}, "structure_after_r2scan": {"lattice_angstrom": [[11.0, 0.0, 0.0], [-5.5, 9.526, 0.0], [0.0, 0.0, 22.152]], "sites_fractional": [["Mo", 0.1518, 0.6886, 0.0473], ["S", 0.8158, 0.3524, 0.9785], ["S", 0.8187, 0.3547, 0.1192], ["Mo", 0.3183, 0.0217, 0.0495], ["S", 0.983, 0.6869, 0.9768], ["S", 0.9849, 0.6878, 0.1172], ["Mo", 0.1505, 0.1875, 0.0488], ["S", 0.8156, 0.8525, 0.9785], ["S", 0.8178, 0.855, 0.118], ["Mo", 0.3175, 0.5213, 0.0486], ["S", 0.9853, 0.1887, 0.9774], ["S", 0.983, 0.1873, 0.1189], ["Mo", 0.4857, 0.8549, 0.0475], ["S", 0.1513, 0.5209, 0.9774], ["S", 0.1507, 0.5222, 0.1186], ["Mo", 0.4839, 0.3546, 0.0512], ["S", 0.1536, 0.0226, 0.9781], ["S", 0.1504, 0.0204, 0.1191], ["Mo", 0.6496, 0.6855, 0.0488], ["S", 0.3188, 0.3541, 0.9788], ["S", 0.3153, 0.3547, 0.1201], ["Mo", 0.8173, 0.0222, 0.0477], ["S", 0.4842, 0.6865, 0.9776], ["S", 0.4842, 0.6881, 0.119], ["Mo", 0.6503, 0.1873, 0.0496], ["S", 0.3193, 0.8569, 0.9772], ["S", 0.3198, 0.8539, 0.1179], ["Mo", 0.8169, 0.5202, 0.0486], ["S", 0.4838, 0.1905, 0.9812], ["S", 0.4841, 0.1867, 0.1214], ["Mo", 0.9853, 0.8547, 0.0477], ["S", 0.6486, 0.5173, 0.9792], ["S", 0.6527, 0.5221, 0.1207], ["Mo", 0.9843, 0.3544, 0.0483], ["S", 0.6508, 0.0233, 0.9773], ["S", 0.6513, 0.0201, 0.1192], ["O", 0.0314, 0.3255, 0.2926], ["Sc", 0.1106, 0.9551, 0.7768], ["O", 0.3714, 0.009, 0.6006], ["O", 0.6808, 0.3948, 0.4488], ["O", 0.8669, 0.94, 0.3463], ["O", 0.3052, 0.1199, 0.7916], ["O", 0.962, 0.9892, 0.7266], ["O", 0.7972, 0.1714, 0.7875], ["O", 0.9719, 0.8297, 0.235], ["O", 0.1406, 0.2619, 0.7917], ["Sc", 0.2987, 0.8426, 0.3018], ["Ti", 0.5103, 0.3224, 0.4991], ["Sc", 0.8154, 0.798, 0.8566], ["O", 0.6855, 0.0221, 0.4345], ["Sc", 0.5795, 0.9076, 0.7545], ["O", 0.0109, 0.4232, 0.552], ["O", 0.4908, 0.1377, 0.496], ["O", 0.1636, 0.7488, 0.2331], ["O", 0.9803, 0.1341, 0.571], ["Sc", 0.0251, 0.0264, 0.6384], ["O", 0.5713, 0.1501, 0.3651], ["O", 0.2091, 0.5016, 0.6613], ["O", 0.191, 0.9925, 0.6831], ["Ti", 0.6777, 0.3889, 0.656], ["Ti", 0.9198, 0.6803, 0.626], ["O", 0.939, 0.5184, 0.25], ["O", 0.8286, 0.4089, 0.3558], ["Ti", 0.6039, 0.1436, 0.5594], ["Sc", 0.9791, 0.1604, 0.3579], ["O", 0.7395, 0.8851, 0.7988], ["Sc", 0.1763, 0.1816, 0.5099], ["O", 0.681, 0.2135, 0.6369], ["O", 0.7146, 0.0115, 0.6779], ["Ti", 0.7297, 0.6939, 0.496], ["O", 0.5823, 0.5761, 0.3834], ["Ti", 0.9774, 0.6915, 0.279], ["O", 0.4778, 0.2633, 0.6765], ["O", 0.6263, 0.62, 0.8536], ["O", 0.2473, 0.6587, 0.3408], ["O", 0.8957, 0.7421, 0.7897], ["O", 0.8412, 0.6492, 0.5393], ["O", 0.9669, 0.2682, 0.687], ["Sc", 0.6469, 0.851, 0.611], ["O", 0.9615, 0.2704, 0.4334], ["Ti", 0.3214, 0.2816, 0.3627], ["O", 0.0082, 0.0665, 0.4521], ["O", 0.5799, 0.7779, 0.3279], ["Ti", 0.503, 0.8874, 0.4692], ["O", 0.8585, 0.8187, 0.6358], ["Ti", 0.5156, 0.1562, 0.2906], ["O", 0.3676, 0.7899, 0.7098], ["O", 0.8298, 0.7577, 0.4249], ["Sc", 0.3836, 0.3102, 0.7484], ["O", 0.7921, 0.639, 0.3101], ["O", 0.8259, 0.4657, 0.8436], ["O", 0.7675, 0.233, 0.5129], ["O", 0.0687, 0.5422, 0.7803], ["Sc", 0.1262, 0.4188, 0.7434], ["Sc", 0.3972, 0.5689, 0.522], ["O", 0.1508, 0.8888, 0.4587], ["O", 0.5956, 0.756, 0.6995], ["O", 0.9953, 0.9883, 0.8489], ["Sc", 0.2726, 0.7098, 0.7917], ["O", 0.5549, 0.5275, 0.5096], ["O", 0.3254, 0.561, 0.77], ["Sc", 0.7826, 0.7763, 0.7225], ["Sc", 0.0916, 0.3374, 0.6079], ["O", 0.4509, 0.8645, 0.8264], ["Ti", 0.727, 0.7478, 0.3497], ["O", 0.4413, 0.4723, 0.6911], ["Sc", 0.0289, 0.9232, 0.3989], ["O", 0.0903, 0.7856, 0.3466], ["Ti", 0.3207, 0.1546, 0.6285], ["O", 0.2596, 0.574, 0.4518], ["O", 0.6044, 0.9741, 0.551], ["O", 0.1108, 0.7664, 0.5862], ["O", 0.52, 0.7336, 0.4623], ["O", 0.558, 0.383, 0.7981], ["O", 0.035, 0.7146, 0.6939], ["O", 0.5384, 0.0829, 0.7532], ["O", 0.0088, 0.5489, 0.4573], ["O", 0.8654, 0.4927, 0.6186], ["Sc", 0.7471, 0.2416, 0.4182], ["O", 0.2089, 0.3787, 0.5271], ["Sc", 0.1866, 0.7195, 0.423], ["O", 0.3698, 0.265, 0.5587], ["Sc", 0.8458, 0.4594, 0.527], ["Sc", 0.6705, 0.2733, 0.8128], ["Ti", 0.4073, 0.0189, 0.8129], ["O", 0.3244, 0.8191, 0.5045], ["O", 0.1527, 0.0256, 0.5656], ["O", 0.765, 0.3623, 0.7272], ["Sc", 0.9223, 0.08, 0.7947], ["O", 0.7546, 0.5786, 0.6883], ["Sc", 0.2401, 0.844, 0.6645], ["O", 0.2876, 0.4192, 0.3532], ["Sc", 0.4001, 0.627, 0.3759], ["Sc", 0.6202, 0.9768, 0.3423], ["O", 0.4808, 0.3115, 0.3198], ["Ti", 0.0822, 0.4331, 0.4767], ["Sc", 0.8444, 0.0672, 0.5], ["O", 0.3079, 0.0366, 0.2825], ["O", 0.3478, 0.269, 0.4443], ["O", 0.46, 0.6776, 0.5984], ["O", 0.8017, 0.1589, 0.3312], ["Ti", 0.8588, 0.3445, 0.287], ["Ti", 0.7818, 0.1932, 0.7025], ["O", 0.2118, 0.8542, 0.8018], ["O", 0.5251, 0.1374, 0.8675], ["O", 0.1527, 0.1219, 0.3474], ["Sc", 0.9043, 0.5702, 0.7588], ["O", 0.4981, 0.977, 0.274], ["O", 0.7565, 0.8545, 0.5322], ["O", 0.2001, 0.2222, 0.6534], ["Ti", 0.2267, 0.9067, 0.5357], ["O", 0.4206, 0.8734, 0.3943], ["O", 0.6814, 0.2667, 0.251], ["O", 0.6338, 0.3533, 0.5672], ["Sc", 0.6656, 0.4566, 0.3615], ["Ti", 0.4018, 0.6049, 0.685], ["H", 0.0545, 0.8899, 0.2115], ["H", 0.1464, 0.6578, 0.2198], ["H", 0.1237, 0.4083, 0.2956], ["H", 0.2374, 0.0605, 0.2946], ["H", 0.1743, 0.2727, 0.8327], ["H", 0.592, 0.4749, 0.8203], ["H", 0.5422, 0.6229, 0.8447], ["H", 0.9041, 0.4771, 0.8675]]}, "definitions": "The barrier for holes is the channel's valence edge less the insulator's, and that for electrons is the insulator's conduction edge less the channel's. By our own rule, the glass's valence edge passes over one filled level for every 20 anions, which in oxides usually puts it 0.2 to 0.7 eV under the highest, and with nitrogen can put it further. Its conduction edge passes over up to as many empty levels that are spread over fewer than ten atoms.", "run_times": ["r²SCAN and HSE06 on the channel in our DFT code, 2 runs (3 to 12 atoms): 8 to 30 s each on 16 vCPUs (AMD EPYC, Intel Xeon).", "melt, quench and vibrations of the glass with PET-MAD, 6 runs (108 atoms): 1,281 to 2,616 s each on 4 vCPUs (AMD EPYC, Intel Xeon).", "r²SCAN relaxation of the glass in our DFT code, 6 runs (108 atoms): 129 to 663 s each on 16 vCPUs (AMD EPYC, Intel Xeon).", "levels of the glass in our DFT code, once with HSE06 and twice with dielectric-dependent PBE0, 6 runs (108 atoms): 391 to 522 s each on 16 vCPUs (AMD EPYC, Intel Xeon).", "melt and quench of the film with PET-MAD, 16 runs (128 atoms): 1,856 to 2,106 s each on 4 vCPUs (AMD EPYC).", "relaxation of the sheet on the film with PET-MAD and D3, 16 runs (164 atoms): 491 to 1,086 s each on 4 vCPUs (AMD EPYC).", "r²SCAN+rVV10 relaxation of the stack in our DFT code, 16 runs (164 atoms): 78 to 210 s each on 16 vCPUs (AMD EPYC, Intel Xeon)."]}